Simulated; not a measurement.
{"series": "Capture at the levels of Li_Ga–F_i in wurtzite GaN", "what_changes": "the charge", "about": "These values are gathered from the members' own records, and the series may have further members that aren't given here. A pair of members is compared in the methods that have both. The methods disagree on it if two put it in opposite orders, each by more than any stated margin, and it's otherwise too close to tell if one is within that margin. Signs are counted likewise. A percentage is null where the mean size is within the margin. Agreement between methods doesn't show that they're right.", "quantities": [{"quantity": "the level above the valence band, in eV", "methods_and_checks": ["DFT, in supercells of 120 to 224 sites, with the screened hybrid HSE06, r²SCAN with 1/ε∞ of exact exchange (DD-r²SCAN), the middle-range hybrid HISS and plain r²SCAN. Each has its own band edges and its own curves, along the line between the two charges' minima. A small v is a vacancy. HSE06's levels passed their lab check, missing 55 measured ones, mostly in Si, Ge and GaN, by 0.13 eV on average (10% of the gap), while HISS's and r²SCAN's failed it. HSE06's differences within a host missed by 0.14 eV, nearly their own mean size, its only three in oxides were about 0.4 eV too shallow, and no gate oxide or silicon nitride was checked."], "members": [{"member": "(+1/0)", "note": "Its own record has further notes. It's outside the gap in r²SCAN. The search for starts, in HSE06 or r²SCAN, met a state well under its own lowest Li_Ga–F_i(+1), at this charge or another, in which the host had rearranged further or another defect had formed. That state wasn't taken as a start. The search for starts, in HSE06 or r²SCAN, met a state well under its own lowest Li_Ga–F_i(0), at this charge or another, in which the host had rearranged further or another defect had formed. That state wasn't taken as a start.", "HSE06": 0.39, "DD-r²SCAN": 0.68, "HISS": 0.8, "r²SCAN": -0.05}, {"member": "(0/-1)", "note": "Its own record has further notes. The search for starts, in HSE06 or r²SCAN, met a state well under its own lowest Li_Ga–F_i(0), at this charge or another, in which the host had rearranged further or another defect had formed. That state wasn't taken as a start.", "DD-r²SCAN": 1.32, "HISS": 1.47, "r²SCAN": 0.54}, {"member": "(-1/-2)", "note": "Its own record has further notes.", "HSE06": 2.16, "DD-r²SCAN": 2.12, "HISS": 2.46, "r²SCAN": 1.37}, {"member": "(-2/-3)", "note": "Its own record has further notes.", "HSE06": 2.37, "DD-r²SCAN": 2.63, "HISS": 2.8, "r²SCAN": 1.84}]}, {"quantity": "the mean of the two charges' relaxation energies, in eV", "methods_and_checks": ["DFT, in supercells of 120 to 224 sites, with the screened hybrid HSE06, r²SCAN with 1/ε∞ of exact exchange (DD-r²SCAN), the middle-range hybrid HISS and plain r²SCAN. Each has its own band edges and its own curves, along the line between the two charges' minima. A small v is a vacancy. These missed their lab check: 20 in HSE06, mostly in GaN, were too large by 0.17 eV on average (53% of their mean), as an offset and not a factor, though changes within a host were good to 28%."], "members": [{"member": "(+1/0)", "note": "Its own record has further notes. HSE06's, DD-r²SCAN's and r²SCAN's rest on an extended curve. In HSE06, DD-r²SCAN, HISS and r²SCAN Li_Ga–F_i(0) changes its electronic state on the way to the conduction band, probably as its remaining hole hops to the carrier's atom.", "HSE06": 0.75, "HISS": 0.94}, {"member": "(0/-1)", "note": "Its own record has further notes. r²SCAN's rests on an extended curve.", "HSE06": 0.72, "DD-r²SCAN": 0.76, "HISS": 0.88, "r²SCAN": 0.51}, {"member": "(-1/-2)", "note": "Its own record has further notes. HSE06's, DD-r²SCAN's, HISS's and r²SCAN's rest on an extended curve.", "HSE06": 3.14, "DD-r²SCAN": 3.2, "HISS": 3.77}, {"member": "(-2/-3)", "note": "Its own record has further notes.", "DD-r²SCAN": 1.04, "r²SCAN": 0.86}]}, {"quantity": "the classical barrier to capturing an electron, in eV, where the level is in the gap and the curves give one under 2.5", "methods_and_checks": ["DFT, in supercells of 120 to 224 sites, with the screened hybrid HSE06, r²SCAN with 1/ε∞ of exact exchange (DD-r²SCAN), the middle-range hybrid HISS and plain r²SCAN. Each has its own band edges and its own curves, along the line between the two charges' minima. A small v is a vacancy. These missed their lab check: half of 16 in HSE06 were 0.12 to 2.3 eV where the measured activation energy is under 0.09, so a high one doesn't show that the real capture is slow."], "members": [{"member": "(+1/0)", "note": "Its own record has further notes. HSE06's and HISS's rest on an extended curve. In HSE06 and HISS Li_Ga–F_i(0) changes its electronic state on the way to the conduction band, probably as its remaining hole hops to the carrier's atom."}, {"member": "(0/-1)", "note": "Its own record has further notes."}, {"member": "(-1/-2)", "note": "Its own record has further notes."}, {"member": "(-2/-3)", "note": "Its own record has further notes.", "HSE06": 0.01, "DD-r²SCAN": 0.0, "HISS": 0.01, "r²SCAN": 0.06}]}, {"quantity": "the classical barrier to capturing a hole, in eV, where the level is in the gap and the curves give one under 2.5", "methods_and_checks": ["DFT, in supercells of 120 to 224 sites, with the screened hybrid HSE06, r²SCAN with 1/ε∞ of exact exchange (DD-r²SCAN), the middle-range hybrid HISS and plain r²SCAN. Each has its own band edges and its own curves, along the line between the two charges' minima. A small v is a vacancy. These missed their lab check: half of 16 in HSE06 were 0.12 to 2.3 eV where the measured activation energy is under 0.09, so a high one doesn't show that the real capture is slow."], "members": [{"member": "(+1/0)", "note": "Its own record has further notes. HSE06's and DD-r²SCAN's rest on an extended curve.", "HSE06": 0.05, "DD-r²SCAN": 0.01, "HISS": 0.0}, {"member": "(0/-1)", "note": "Its own record has further notes. HSE06's, DD-r²SCAN's, HISS's and r²SCAN's rest on an extended curve.", "HSE06": 0.08, "r²SCAN": 0.02}, {"member": "(-1/-2)", "note": "Its own record has further notes.", "HSE06": 0.0, "DD-r²SCAN": 0.01, "HISS": 0.03, "r²SCAN": 0.01}, {"member": "(-2/-3)", "note": "Its own record has further notes. HSE06's, DD-r²SCAN's, HISS's and r²SCAN's rest on an extended curve."}]}]}